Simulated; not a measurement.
{"material": "amorphous Al₂Si₂O₇ on Si", "family": "amorphous insulators on silicon, germanium and other cubic channels", "design": {"channel": "Si", "host": "Si", "guest": "Al", "share": 0.5, "nitrogen": 0}, "what": "one periodic stack of amorphous Al₂Si₂O₇ and Si(001), with two interfaces", "formula": "Al24O100Si112", "method": "A stack is periodic, with two abrupt interfaces on Si(001), and has no native oxide, interlayer, hydrogen or fixed charge. The insulator has just enough extra anions to take the electrons of the faces' cut bonds. The insulator was melted and quenched between the faces by the learned potential PET-MAD, with every mass set to 25 u, under restraints that keep the channel whole, its back bonds free of anions, the anions apart and the film unpolarised. Then r²SCAN relaxed it for up to about eight steps at one k-point, with the channel's inner planes held, and lined up the two sides by the potentials at their atoms. The insulator's edges are medians over 6 cells of the glass alone, which PET-MAD quenched and r²SCAN relaxed. They are from PBE0 with 1/ε∞ of exact exchange, in one snapshot of PET-MAD's zero-point and 300 K vibrations. The channel's edges are HSE06's at r²SCAN's lattice, with the valence edge raised as spin–orbit coupling raises r²SCAN's. The code is our DFT code, but for the channel's lattice and spin–orbit shift and the glass's ε∞, which are VASP's.", "check_against_measurements": {"summary": "This method failed its check, against internal photoemission from one group on 12 channels and photoemission from seven groups on silicon. Between channels, a change in the insulator's conduction edge over the channel's valence edge was 0.68 eV off (root mean square), where 0.5 was allowed and predicting no change gives 0.70. A change of insulator was 0.69 eV off for electrons, against 0.64, and 0.87 for holes, against 0.92. Without silica, both were about twice as far off as predicting no change. Against internal photoemission, the conduction edges of insulators other than silica lay 0.5 eV too low on silicon, on average, and 0.5 eV too high on germanium. Barriers for holes were 0.7 eV too high on average, and Al₂O₃'s and HfO₂'s on silicon 0.9 to 2.3 eV too high. Nine of the alloy channels weren't compared, SiGe among them. The channel's gap, which the barrier for electrons subtracts, is unchecked, as are the density, the permittivity and the bonds.", "properties": {}}, "caveats": ["The potential feels no long-range field, and it sets where the ions near the interface end up, and so the interface's dipole. Melting eight pairs again in r²SCAN moved their mean barriers by up to 0.7 eV, and the standard errors leave that out.", "A stack has a gap if r²SCAN gives it over 0.3 eV at its one k-point. The others are averaged in, and the mean is unsound if they are the majority.", "By our own rule, a cell is partly crystallised if its cations' strongest Bragg peak is over half a perfect crystal's. Glassy ones have 0.15 to 0.4 of it, and some lie between.", "The hybrid's gaps of these glasses can miss those of real films by about 2 eV either way. Silica's is 9.9 eV against a measured 8.9 (Afanas'ev and Stesmans, 2000)."], "against_photoemission": "This very pair wasn't compared. In the check's Al₂O₃ on Si, the insulator's conduction edge over the channel's valence edge is 1.37 eV below the median of 4 series of measurements (whose values span 0.6 eV), and the barrier for holes is 1.87 eV above the median of 6 series of measurements (whose values span 1.0 eV). In the check's Al₂Hf₂O₇ on Si, the insulator's conduction edge over the channel's valence edge is 0.76 eV below one group's measured value, and the barrier for holes is 1.77 eV above one group's measured value. In the check's AlLaO₃ on Si, the insulator's conduction edge over the channel's valence edge is within 0.1 eV of one group's measured value, and the barrier for holes is 0.36 eV above what follows from that group's gap of the insulator. In the check's Si₀.₆Hf₀.₄O₂ on Si, the insulator's conduction edge over the channel's valence edge is 0.28 eV above one group's measured value, and the barrier for holes is 1.22 eV above one group's measured value. In the check's SiO₂ on Si, the insulator's conduction edge over the channel's valence edge is 0.11 eV below the median of 3 series of measurements (whose values span 0.2 eV), and the barrier for holes is 1.13 eV above the median of 5 series of measurements (whose values span 0.5 eV). This design may miss by another amount.", "this_stack": {"electron_barrier_ev": 1.796, "hole_barrier_ev": 5.642, "r2scan_gap_at_one_k_point_ev": 0.064}, "mean_of_all_stacks": {"electron_barrier_ev": 2.239, "hole_barrier_ev": 5.199, "percent_with_a_gap": 80.0}, "partly_crystallised": false, "strongest_bragg_peak_of_the_cations": 0.208, "mean_atom_of_the_channel_faces": {"bonds_to_insulator_anions": 2.0, "bonds_to_insulator_cations": 0.0, "bonds_along_the_face": 0.125, "share_with_under_four_bonds": 0.0}, "largest_force_left_ev_angstrom": 0.131, "quench_ps": 13.8, "structure_from_learned_potential": {"lattice_angstrom": [[10.88, 0.0, 0.0], [0.0, 10.88, 0.0], [0.0, 0.0, 32.339]], "sites_fractional": [["Si", 0.965, 0.9674, 0.4265], ["Si", 0.2257, 0.2742, 0.4265], ["Si", 0.9732, 0.482, 0.417], ["Si", 0.2758, 0.7882, 0.4225], ["Si", 0.4852, 0.9923, 0.4267], ["Si", 0.7622, 0.2861, 0.4188], ["Si", 0.5428, 0.5334, 0.4168], ["Si", 0.7431, 0.759, 0.4304], ["Si", 0.1155, 0.3768, 0.3754], ["Si", 0.369, 0.1388, 0.3867], ["Si", 0.1215, 0.882, 0.3817], ["Si", 0.376, 0.6317, 0.3823], ["Si", 0.6294, 0.3847, 0.3733], ["Si", 0.8697, 0.1238, 0.3837], ["Si", 0.6254, 0.8809, 0.3831], ["Si", 0.8692, 0.6386, 0.3813], ["Si", 0.9945, 0.2429, 0.337], ["Si", 0.2511, 0.0078, 0.3399], ["Si", 0.0031, 0.7514, 0.3382], ["Si", 0.2517, 0.5037, 0.3381], ["Si", 0.4963, 0.25, 0.3384], ["Si", 0.7484, 0.0019, 0.3387], ["Si", 0.502, 0.7543, 0.3385], ["Si", 0.758, 0.5104, 0.335], ["Si", 0.125, 0.125, 0.2944], ["Si", 0.375, 0.375, 0.2944], ["Si", 0.125, 0.625, 0.2944], ["Si", 0.375, 0.875, 0.2944], ["Si", 0.625, 0.125, 0.2944], ["Si", 0.875, 0.375, 0.2944], ["Si", 0.625, 0.625, 0.2944], ["Si", 0.875, 0.875, 0.2944], ["Si", 0.0, 0.0, 0.2523], ["Si", 0.25, 0.25, 0.2523], ["Si", 0.0, 0.5, 0.2523], ["Si", 0.25, 0.75, 0.2523], ["Si", 0.5, 0.0, 0.2523], ["Si", 0.75, 0.25, 0.2523], ["Si", 0.5, 0.5, 0.2523], ["Si", 0.75, 0.75, 0.2523], ["Si", 0.125, 0.375, 0.2103], ["Si", 0.375, 0.125, 0.2103], ["Si", 0.125, 0.875, 0.2103], ["Si", 0.375, 0.625, 0.2103], ["Si", 0.625, 0.375, 0.2103], ["Si", 0.875, 0.125, 0.2103], ["Si", 0.625, 0.875, 0.2103], ["Si", 0.875, 0.625, 0.2103], ["Si", 0.0, 0.25, 0.1682], ["Si", 0.25, 0.0, 0.1682], ["Si", 0.0, 0.75, 0.1682], ["Si", 0.25, 0.5, 0.1682], ["Si", 0.5, 0.25, 0.1682], ["Si", 0.75, 0.0, 0.1682], ["Si", 0.5, 0.75, 0.1682], ["Si", 0.75, 0.5, 0.1682], ["Si", 0.125, 0.125, 0.1262], ["Si", 0.375, 0.375, 0.1262], ["Si", 0.125, 0.625, 0.1262], ["Si", 0.375, 0.875, 0.1262], ["Si", 0.625, 0.125, 0.1262], ["Si", 0.875, 0.375, 0.1262], ["Si", 0.625, 0.625, 0.1262], ["Si", 0.875, 0.875, 0.1262], ["Si", 0.0012, 0.997, 0.0822], ["Si", 0.2503, 0.2497, 0.0861], ["Si", 0.9996, 0.5036, 0.088], ["Si", 0.2486, 0.7517, 0.082], ["Si", 0.5058, 0.9946, 0.0861], ["Si", 0.7445, 0.2542, 0.0858], ["Si", 0.4967, 0.5058, 0.0811], ["Si", 0.7458, 0.7548, 0.0833], ["Si", 0.1151, 0.3709, 0.0483], ["Si", 0.3872, 0.1299, 0.0491], ["Si", 0.1306, 0.8795, 0.0371], ["Si", 0.3671, 0.6262, 0.0363], ["Si", 0.6291, 0.3817, 0.041], ["Si", 0.866, 0.1246, 0.0455], ["Si", 0.6201, 0.8744, 0.0393], ["Si", 0.8761, 0.6251, 0.048], ["Si", 0.948, 0.2916, 0.0113], ["Si", 0.2766, 0.0115, 0.0032], ["Si", 0.0765, 0.7536, 0.9786], ["Si", 0.2088, 0.5039, 0.003], ["Si", 0.52, 0.2324, 0.0034], ["Si", 0.7277, 0.0267, 0.0009], ["Si", 0.4658, 0.7845, 0.995], ["Si", 0.8078, 0.4636, 0.0092], ["O", 0.9383, 0.9214, 0.889], ["O", 0.8791, 0.7243, 0.6678], ["Al", 0.1656, 0.4541, 0.9123], ["O", 0.9366, 0.7741, 0.9666], ["Al", 0.9715, 0.7034, 0.5474], ["O", 0.2269, 0.4768, 0.6017], ["O", 0.5598, 0.2908, 0.6018], ["O", 0.2321, 0.1183, 0.9715], ["O", 0.0298, 0.3454, 0.5926], ["O", 0.7132, 0.7612, 0.4825], ["O", 0.1727, 0.7878, 0.942], ["O", 0.4047, 0.369, 0.657], ["Al", 0.6009, 0.5677, 0.8333], ["O", 0.4548, 0.3571, 0.744], ["O", 0.7299, 0.9197, 0.6835], ["O", 0.1562, 0.3937, 0.5278], ["O", 0.7247, 0.3186, 0.7519], ["O", 0.8719, 0.3805, 0.4338], ["Si", 0.2516, 0.6921, 0.5121], ["O", 0.2367, 0.5881, 0.9009], ["Si", 0.362, 0.7716, 0.7462], ["O", 0.9943, 0.0996, 0.7025], ["O", 0.813, 0.5412, 0.6133], ["O", 0.6304, 0.1816, 0.5311], ["O", 0.0874, 0.8733, 0.8173], ["O", 0.013, 0.6803, 0.6004], ["Al", 0.2763, 0.2677, 0.6478], ["Al", 0.4042, 0.0319, 0.7102], ["O", 0.2111, 0.7832, 0.752], ["O", 0.1226, 0.1916, 0.8452], ["Si", 0.7479, 0.7679, 0.6895], ["Si", 0.3273, 0.8238, 0.5962], ["O", 0.6448, 0.7093, 0.6611], ["O", 0.4035, 0.8765, 0.7129], ["Si", 0.6983, 0.0482, 0.7032], ["O", 0.2824, 0.964, 0.6033], ["O", 0.3614, 0.2296, 0.8244], ["Al", 0.1586, 0.6101, 0.6185], ["O", 0.2523, 0.2381, 0.5936], ["Al", 0.4255, 0.8341, 0.8429], ["O", 0.7268, 0.7741, 0.9143], ["O", 0.6786, 0.2657, 0.4593], ["O", 0.9121, 0.3257, 0.6773], ["Al", 0.301, 0.2396, 0.9431], ["Si", 0.9282, 0.1648, 0.6654], ["O", 0.736, 0.5898, 0.8089], ["O", 0.8267, 0.4886, 0.9596], ["Al", 0.9445, 0.2171, 0.5769], ["O", 0.6791, 0.4067, 0.5405], ["O", 0.6216, 0.1289, 0.99], ["Al", 0.5723, 0.3619, 0.7862], ["Al", 0.0465, 0.4987, 0.5097], ["O", 0.9841, 0.8797, 0.747], ["Si", 0.9162, 0.6229, 0.6346], ["O", 0.4379, 0.3381, 0.517], ["O", 0.9715, 0.1872, 0.5254], ["Al", 0.4928, 0.0629, 0.8837], ["Si", 0.8956, 0.3873, 0.93], ["O", 0.1372, 0.2103, 0.461], ["O", 0.5166, 0.4698, 0.4646], ["O", 0.6492, 0.9333, 0.5379], ["Si", 0.4446, 0.1258, 0.7999], ["O", 0.3354, 0.5695, 0.5078], ["O", 0.5408, 0.6927, 0.8659], ["O", 0.3769, 0.0898, 0.7589], ["O", 0.1824, 0.079, 0.5284], ["O", 0.2982, 0.7837, 0.5472], ["O", 0.6083, 0.1723, 0.8825], ["Al", 0.7601, 0.54, 0.5608], ["O", 0.0173, 0.0092, 0.4718], ["O", 0.0153, 0.653, 0.7791], ["Si", 0.0809, 0.7998, 0.7734], ["O", 0.1044, 0.6083, 0.9912], ["Si", 0.0399, 0.4136, 0.685], ["Si", 0.5839, 0.7734, 0.9078], ["Al", 0.8523, 0.8629, 0.9303], ["Al", 0.9914, 0.2557, 0.8213], ["Al", 0.7545, 0.3187, 0.6984], ["O", 0.0442, 0.5234, 0.4584], ["O", 0.2939, 0.8079, 0.8711], ["O", 0.223, 0.4089, 0.9633], ["Al", 0.9418, 0.0309, 0.7474], ["O", 0.3529, 0.1609, 0.6805], ["O", 0.0211, 0.4609, 0.731], ["O", 0.5399, 0.0353, 0.4721], ["O", 0.3895, 0.6341, 0.7298], ["O", 0.3418, 0.1266, 0.8959], ["O", 0.5195, 0.9048, 0.8941], ["O", 0.0347, 0.5401, 0.6559], ["Al", 0.2915, 0.0797, 0.566], ["O", 0.9379, 0.1557, 0.7819], ["O", 0.2947, 0.3892, 0.4506], ["O", 0.0557, 0.7204, 0.8742], ["O", 0.549, 0.5325, 0.6129], ["O", 0.2215, 0.4984, 0.7768], ["O", 0.9554, 0.2815, 0.9607], ["O", 0.8629, 0.8033, 0.8232], ["Al", 0.4744, 0.2699, 0.6986], ["Al", 0.5891, 0.3381, 0.495], ["O", 0.2495, 0.7321, 0.6263], ["Al", 0.8229, 0.6987, 0.7854], ["O", 0.1131, 0.6468, 0.5283], ["O", 0.2506, 0.3229, 0.8955], ["O", 0.5826, 0.1921, 0.7946], ["Si", 0.5334, 0.4032, 0.6331], ["O", 0.4912, 0.5051, 0.7988], ["O", 0.7654, 0.0522, 0.7489], ["Si", 0.3782, 0.4406, 0.4873], ["O", 0.9729, 0.126, 0.6216], ["O", 0.3806, 0.8879, 0.4368], ["O", 0.6436, 0.6351, 0.4273], ["O", 0.6159, 0.3622, 0.6759], ["O", 0.2225, 0.7484, 0.4678], ["Si", 0.7264, 0.8077, 0.5289], ["O", 0.1535, 0.3294, 0.6751], ["O", 0.4438, 0.2755, 0.9636], ["O", 0.8099, 0.2339, 0.8351], ["O", 0.6283, 0.3913, 0.8427], ["O", 0.376, 0.9044, 0.9874], ["O", 0.9036, 0.556, 0.5342], ["O", 0.7739, 0.16, 0.6778], ["O", 0.0138, 0.4105, 0.8089], ["O", 0.4576, 0.0101, 0.832], ["O", 0.5608, 0.1069, 0.7042], ["O", 0.8694, 0.8202, 0.543], ["Si", 0.2606, 0.2119, 0.8611], ["O", 0.0092, 0.4367, 0.9039], ["Si", 0.6684, 0.2749, 0.5681], ["Si", 0.9806, 0.8336, 0.8518], ["O", 0.791, 0.9824, 0.9597], ["O", 0.6786, 0.6893, 0.562], ["O", 0.4706, 0.7988, 0.6034], ["Al", 0.7658, 0.1855, 0.7837], ["Al", 0.3749, 0.5053, 0.7602], ["Si", 0.193, 0.728, 0.895], ["Si", 0.7002, 0.2799, 0.8678], ["Si", 0.1678, 0.3629, 0.5762], ["Al", 0.5807, 0.6915, 0.6123], ["O", 0.4383, 0.0597, 0.5476], ["O", 0.4235, 0.7902, 0.7916], ["O", 0.8633, 0.8632, 0.4364], ["O", 0.78, 0.3311, 0.9055], ["Si", 0.0777, 0.1232, 0.4972], ["O", 0.7596, 0.7375, 0.7375], ["O", 0.5146, 0.7312, 0.9508], ["Si", 0.5595, 0.0449, 0.5216], ["Si", 0.0746, 0.5048, 0.7764], ["O", 0.7934, 0.2503, 0.5902]]}, "structure_after_r2scan": {"lattice_angstrom": [[10.88, 0.0, 0.0], [0.0, 10.88, 0.0], [0.0, 0.0, 32.339]], "sites_fractional": [["Si", 0.9682, 0.9602, 0.4226], ["Si", 0.2273, 0.2641, 0.4231], ["Si", 0.9769, 0.4747, 0.4142], ["Si", 0.277, 0.7796, 0.4196], ["Si", 0.4852, 0.9841, 0.4232], ["Si", 0.765, 0.2794, 0.415], ["Si", 0.544, 0.5271, 0.4135], ["Si", 0.7468, 0.7518, 0.4263], ["Si", 0.1179, 0.3709, 0.3733], ["Si", 0.3706, 0.1336, 0.3853], ["Si", 0.1239, 0.8758, 0.3795], ["Si", 0.3761, 0.6247, 0.3806], ["Si", 0.6306, 0.3792, 0.371], ["Si", 0.873, 0.1187, 0.3821], ["Si", 0.6256, 0.8769, 0.3811], ["Si", 0.8734, 0.6322, 0.3801], ["Si", 0.9934, 0.2406, 0.3357], ["Si", 0.2511, 0.0054, 0.3387], ["Si", 0.0022, 0.7492, 0.3369], ["Si", 0.251, 0.5011, 0.3368], ["Si", 0.4951, 0.2476, 0.3372], ["Si", 0.7483, 0.0, 0.3376], ["Si", 0.5011, 0.7514, 0.3375], ["Si", 0.7577, 0.5089, 0.3342], ["Si", 0.125, 0.125, 0.2944], ["Si", 0.375, 0.375, 0.2944], ["Si", 0.125, 0.625, 0.2944], ["Si", 0.375, 0.875, 0.2944], ["Si", 0.625, 0.125, 0.2944], ["Si", 0.875, 0.375, 0.2944], ["Si", 0.625, 0.625, 0.2944], ["Si", 0.875, 0.875, 0.2944], ["Si", 0.0, 0.0, 0.2523], ["Si", 0.25, 0.25, 0.2523], ["Si", 0.0, 0.5, 0.2523], ["Si", 0.25, 0.75, 0.2523], ["Si", 0.5, 0.0, 0.2523], ["Si", 0.75, 0.25, 0.2523], ["Si", 0.5, 0.5, 0.2523], ["Si", 0.75, 0.75, 0.2523], ["Si", 0.125, 0.375, 0.2103], ["Si", 0.375, 0.125, 0.2103], ["Si", 0.125, 0.875, 0.2103], ["Si", 0.375, 0.625, 0.2103], ["Si", 0.625, 0.375, 0.2103], ["Si", 0.875, 0.125, 0.2103], ["Si", 0.625, 0.875, 0.2103], ["Si", 0.875, 0.625, 0.2103], ["Si", 0.0, 0.25, 0.1682], ["Si", 0.25, 0.0, 0.1682], ["Si", 0.0, 0.75, 0.1682], ["Si", 0.25, 0.5, 0.1682], ["Si", 0.5, 0.25, 0.1682], ["Si", 0.75, 0.0, 0.1682], ["Si", 0.5, 0.75, 0.1682], ["Si", 0.75, 0.5, 0.1682], ["Si", 0.125, 0.125, 0.1262], ["Si", 0.375, 0.375, 0.1262], ["Si", 0.125, 0.625, 0.1262], ["Si", 0.375, 0.875, 0.1262], ["Si", 0.625, 0.125, 0.1262], ["Si", 0.875, 0.375, 0.1262], ["Si", 0.625, 0.625, 0.1262], ["Si", 0.875, 0.875, 0.1262], ["Si", 0.0035, 0.9935, 0.0813], ["Si", 0.254, 0.2467, 0.0857], ["Si", 0.0025, 0.5013, 0.0873], ["Si", 0.2496, 0.7502, 0.0809], ["Si", 0.5077, 0.9929, 0.0854], ["Si", 0.7467, 0.251, 0.0853], ["Si", 0.4983, 0.5039, 0.0804], ["Si", 0.7456, 0.756, 0.0822], ["Si", 0.1183, 0.3671, 0.0476], ["Si", 0.3891, 0.126, 0.0474], ["Si", 0.1327, 0.8759, 0.0346], ["Si", 0.3687, 0.6246, 0.0347], ["Si", 0.6305, 0.3781, 0.0401], ["Si", 0.8677, 0.1201, 0.0446], ["Si", 0.621, 0.8739, 0.0369], ["Si", 0.8687, 0.6153, 0.0478], ["Si", 0.9524, 0.2859, 0.0113], ["Si", 0.2797, 0.0077, 0.0012], ["Si", 0.0805, 0.7482, 0.9754], ["Si", 0.2093, 0.5018, 0.0021], ["Si", 0.5242, 0.2279, 0.0019], ["Si", 0.7309, 0.0253, 0.9984], ["Si", 0.4661, 0.7831, 0.993], ["Si", 0.8094, 0.4528, 0.0069], ["O", 0.9319, 0.9068, 0.8834], ["O", 0.8836, 0.6989, 0.6646], ["Al", 0.1665, 0.4379, 0.9098], ["O", 0.9416, 0.77, 0.9622], ["Al", 0.9774, 0.6856, 0.5454], ["O", 0.2307, 0.4559, 0.5982], ["O", 0.5627, 0.2727, 0.5969], ["O", 0.2339, 0.1152, 0.9692], ["O", 0.035, 0.3199, 0.5902], ["O", 0.7242, 0.7459, 0.479], ["O", 0.1762, 0.7742, 0.9373], ["O", 0.4103, 0.3467, 0.6534], ["Al", 0.6121, 0.5297, 0.8351], ["O", 0.466, 0.3406, 0.7403], ["O", 0.7367, 0.8935, 0.6823], ["O", 0.158, 0.3747, 0.5249], ["O", 0.7332, 0.2936, 0.7488], ["O", 0.8716, 0.3766, 0.4301], ["Si", 0.2551, 0.6771, 0.5088], ["O", 0.2353, 0.5702, 0.8951], ["Si", 0.3645, 0.7504, 0.745], ["O", 0.9985, 0.0708, 0.6996], ["O", 0.8178, 0.5177, 0.6096], ["O", 0.6361, 0.165, 0.5267], ["O", 0.078, 0.853, 0.8133], ["O", 0.0177, 0.6569, 0.598], ["Al", 0.2836, 0.2434, 0.6443], ["Al", 0.4081, 0.012, 0.7089], ["O", 0.2139, 0.7572, 0.7517], ["O", 0.1296, 0.1684, 0.8442], ["Si", 0.7533, 0.7415, 0.6871], ["Si", 0.3323, 0.8048, 0.5925], ["O", 0.6506, 0.6877, 0.6573], ["O", 0.3998, 0.8567, 0.7112], ["Si", 0.7039, 0.0218, 0.7022], ["O", 0.2864, 0.9447, 0.5989], ["O", 0.3612, 0.2186, 0.8226], ["Al", 0.1633, 0.5879, 0.6159], ["O", 0.2586, 0.2177, 0.5897], ["Al", 0.4128, 0.8353, 0.838], ["O", 0.7275, 0.7713, 0.9128], ["O", 0.6815, 0.2533, 0.4552], ["O", 0.9176, 0.2983, 0.674], ["Al", 0.2967, 0.2497, 0.9484], ["Si", 0.9323, 0.1368, 0.6629], ["O", 0.7373, 0.5486, 0.8034], ["O", 0.8267, 0.4724, 0.9565], ["Al", 0.9483, 0.1936, 0.5744], ["O", 0.6845, 0.3894, 0.5366], ["O", 0.6253, 0.1271, 0.9857], ["Al", 0.5836, 0.342, 0.7836], ["Al", 0.0513, 0.4824, 0.5067], ["O", 0.9889, 0.8517, 0.7415], ["Si", 0.9212, 0.5971, 0.6319], ["O", 0.4423, 0.3223, 0.5123], ["O", 0.9794, 0.1652, 0.5232], ["Al", 0.4975, 0.0362, 0.8804], ["Si", 0.9, 0.3689, 0.929], ["O", 0.1364, 0.2, 0.4569], ["O", 0.5209, 0.4595, 0.4611], ["O", 0.6558, 0.9164, 0.5334], ["Si", 0.4431, 0.1172, 0.7973], ["O", 0.3383, 0.5545, 0.5044], ["O", 0.5641, 0.636, 0.8718], ["O", 0.3777, 0.0827, 0.7553], ["O", 0.1962, 0.0646, 0.5222], ["O", 0.3052, 0.7688, 0.5431], ["O", 0.619, 0.1388, 0.8791], ["Al", 0.7653, 0.5217, 0.5573], ["O", 0.0256, 0.9947, 0.4678], ["O", 0.0182, 0.6247, 0.7757], ["Si", 0.0798, 0.7727, 0.7708], ["O", 0.1043, 0.6002, 0.9864], ["Si", 0.0456, 0.3858, 0.6818], ["Si", 0.5874, 0.7456, 0.9052], ["Al", 0.8522, 0.8591, 0.9283], ["Al", 0.9988, 0.2284, 0.82], ["Al", 0.76, 0.2926, 0.6956], ["O", 0.048, 0.5137, 0.456], ["O", 0.2847, 0.7891, 0.8638], ["O", 0.226, 0.4038, 0.9619], ["Al", 0.95, 0.0042, 0.7457], ["O", 0.3621, 0.1377, 0.6763], ["O", 0.0286, 0.435, 0.7273], ["O", 0.5432, 0.0229, 0.4686], ["O", 0.3972, 0.6138, 0.7291], ["O", 0.3491, 0.0966, 0.891], ["O", 0.5182, 0.8695, 0.8831], ["O", 0.0385, 0.5123, 0.6524], ["Al", 0.2984, 0.0611, 0.562], ["O", 0.9465, 0.1311, 0.7791], ["O", 0.2982, 0.3781, 0.447], ["O", 0.052, 0.7014, 0.8712], ["O", 0.5543, 0.5114, 0.6094], ["O", 0.2275, 0.4745, 0.7728], ["O", 0.9641, 0.2698, 0.9605], ["O", 0.86, 0.7708, 0.8197], ["Al", 0.4791, 0.2485, 0.6961], ["Al", 0.5935, 0.3246, 0.4911], ["O", 0.2541, 0.7108, 0.6215], ["Al", 0.8233, 0.663, 0.7831], ["O", 0.1182, 0.6307, 0.5255], ["O", 0.2528, 0.3013, 0.896], ["O", 0.5848, 0.1733, 0.7907], ["Si", 0.539, 0.3818, 0.63], ["O", 0.4986, 0.4788, 0.7985], ["O", 0.7717, 0.0273, 0.7473], ["Si", 0.3832, 0.4274, 0.4836], ["O", 0.9714, 0.0987, 0.6184], ["O", 0.3805, 0.8804, 0.4336], ["O", 0.6415, 0.6317, 0.4232], ["O", 0.6233, 0.336, 0.6716], ["O", 0.2255, 0.7356, 0.4648], ["Si", 0.7334, 0.7904, 0.5257], ["O", 0.1584, 0.3019, 0.6707], ["O", 0.4476, 0.2737, 0.962], ["O", 0.818, 0.2069, 0.8327], ["O", 0.6367, 0.359, 0.8413], ["O", 0.3779, 0.9032, 0.9821], ["O", 0.9084, 0.5393, 0.531], ["O", 0.7783, 0.1328, 0.6754], ["O", 0.0197, 0.3815, 0.8048], ["O", 0.455, 0.9973, 0.827], ["O", 0.5668, 0.0806, 0.7022], ["O", 0.8755, 0.8026, 0.5407], ["Si", 0.267, 0.189, 0.8618], ["O", 0.0106, 0.4178, 0.9008], ["Si", 0.6728, 0.257, 0.5641], ["Si", 0.9742, 0.8114, 0.8488], ["O", 0.7956, 0.982, 0.9569], ["O", 0.6839, 0.671, 0.5584], ["O", 0.4759, 0.7792, 0.5996], ["Al", 0.7736, 0.1614, 0.7817], ["Al", 0.3838, 0.4841, 0.7598], ["Si", 0.1905, 0.7105, 0.8912], ["Si", 0.7097, 0.2496, 0.8668], ["Si", 0.1714, 0.3414, 0.5731], ["Al", 0.5848, 0.671, 0.6091], ["O", 0.4465, 0.0409, 0.5451], ["O", 0.4299, 0.7755, 0.7892], ["O", 0.863, 0.8597, 0.432], ["O", 0.7895, 0.3033, 0.9039], ["Si", 0.0853, 0.108, 0.4934], ["O", 0.7643, 0.7022, 0.7343], ["O", 0.5141, 0.7257, 0.9491], ["Si", 0.5656, 0.0284, 0.5179], ["Si", 0.0807, 0.4779, 0.7734], ["O", 0.7973, 0.2312, 0.5863]]}, "definitions": "The barrier for holes is the channel's valence edge less the insulator's, and that for electrons is the insulator's conduction edge less the channel's. By our own rule, the glass's valence edge passes over one filled level for every 20 anions, which in oxides usually puts it 0.2 to 0.7 eV under the highest, and with nitrogen can put it further. Its conduction edge passes over up to as many empty levels that are spread over fewer than ten atoms.", "run_times": ["r²SCAN and HSE06 on the channel's crystal in our DFT code (8 atoms): 26 s on 16 vCPUs (Intel Xeon).", "melt, quench and vibrations of the glass with PET-MAD, 6 runs (121 atoms): 1,973 to 2,787 s each on 4 vCPUs (AMD EPYC).", "r²SCAN relaxation of the glass in our DFT code, 6 runs (121 atoms): 88 to 274 s each on 16 vCPUs (AMD EPYC).", "levels of the glass in our DFT code, once with HSE06 and twice with dielectric-dependent PBE0, 6 runs (121 atoms): 221 to 248 s each on 16 vCPUs (AMD EPYC).", "melt and quench of the insulator on the channel with PET-MAD, 10 runs (236 atoms): 491 to 3,204 s each on 16 vCPUs (AMD EPYC, Intel Xeon).", "r²SCAN relaxation of the stack in our DFT code, 10 runs (236 atoms): 77 to 493 s each on 16 vCPUs (AMD EPYC, Intel Xeon)."]}